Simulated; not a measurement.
{"reaction": "[Ba(H₂PO₄)(H₂O)₇]⁺ ⇌ [Ba(HPO₄)(H₂O)₇] + H⁺", "what": "Loss of a proton from Ba(II) with 1 × phosphate, at a net charge of +1", "ligand": {"name": "phosphate", "as_a_neutral_molecule": "H₃PO₄", "SMILES_without_its_movable_protons,_and_with_its_donors_numbered": "[O-:1]P([O-:2])([O-:3])=[O:4]"}, "about": "An equilibrium in water at 25 °C and infinite dilution, of the sort that decides what wet etches, cleans and polishes dissolve and keep in solution. A complex here has one central atom, and is given in its lowest form found, with whatever number of bound waters that has. Ions and ligands are crossed to fill series, so many of these species would really precipitate, polymerise or react further, or form too slowly to be seen, and none of that is considered.", "series": ["Loss of a proton from M(II) with 1 × phosphate, at a net charge of +1", "Loss of a proton from Ba(II) with 1 × L, at a net charge of +1", "Loss of a proton from Ba(II) with n × phosphate, at a net charge of +2 − n", "Loss of a proton from Ba(II) with 1 × phosphate, at a net charge of q"], "method": {"solvent": "There are two models of the water, both inside a continuum. The fuller one gives each solute 12 explicit outer waters, beyond any that are bound to its centre. The other has no outer waters. The continuum has no hydrogen bonds, and hydrates small or highly charged ions too weakly, so without outer waters a reaction that neutralises charge is often too favourable by many powers of ten.", "structures": "The learned potential OrbMol-v2, with a cheap continuum and corrections from DFT, searched the number of bound waters, the donors, the protons' places, the shape and the conformation. The lowest forms were then relaxed in B3LYP-D4 by PySCF, in C-PCM water with SMD's radii, with def2-SVP on H to F, def2-TZVP on heavier atoms (less the main groups' f functions), and diffuse functions on N, chalcogens and halogens. They were ranked by their free energy in ωB97M-V, the main method, less 8 kJ/mol for each bound water, which is our estimate of its gain from outer waters. The lowest was given outer waters, as were any close second and any likely form with one or two more bound waters, which may last only among outer ones. The lowest of those was then taken, by that method and the potential's vibrations, or by DFT's own where those were in doubt. It's used in every method. The model with no outer waters uses the form from which that cluster was begun, which needn't be its own lowest. Except under its clusters, a species is described below as it is with no outer waters.", "outer_waters": "The learned potential searched about 250 arrangements of the outer waters on that form, and B3LYP-D4 relaxed the whole of the likeliest cluster in which the solute keeps its protons and ligands. Its vibrations are from one-sided differences of DFT's forces, less the potential's estimate of their anharmonic error. A solute X has the chemical potential of X(H₂O)₁₂, less that of (H₂O)₁₂ at a twelfth of the liquid's concentration. One minimum so stands for the liquid's many arrangements. Bound waters may come off as it relaxes, which leaves more than 12 outer ones, and those further ones are subtracted at water's own chemical potential. The solute's conformation isn't searched again among the waters, so it may keep an inner hydrogen bond that they would really open. A free ligand, or an ion with only water's ligands, usually has the mean of two or three independent searches. Any CCSD(T) value with outer waters is ωB97M-V's, plus what CCSD(T) changes in the reaction without them, in which each proton is for this counted as H₃O⁺ less H₂O. There is none if a species has another form among the waters.", "free_energies": "All methods share the terms for nuclear motion: a rigid rotor with B3LYP-D4's unscaled harmonic vibrations, from differences of its forces, with Grimme's free-rotor entropy for modes under about 100 cm⁻¹. Small imaginary wavenumbers, which waters' nearly free turns often give, count as real. The terms include the spin's multiplicity and the symmetry number, which for a complex and its clusters is that of its donors on the nearest ideal polyhedron, halved if it's chiral and its ligand isn't. A linear complex has the whole molecule's, if that is larger. Other forms, conformers and orbital degeneracy aren't counted. Solutes are at 1 mol/L, and water is the pure liquid.", "energies": "Final energies are single points by PySCF, in the def2-TZVPD basis with density fitting, in SMD's continuum of water at 25 °C, with SMD18's radii for Br and I and at least 2 Å for each metal. Elements past Kr have def2's scalar-relativistic core potentials, and there is no other relativity, no spin–orbit coupling and no counterpoise correction. The second continuum is C-PCM, with 1.2 times the van der Waals radii (1.32 Å for H, and at least 2.4 Å for metals) and no surface tensions. The values in a vacuum are on the same structures. There most ions with two or more negative charges don't bind their last electrons, which only the basis holds in. Ba's radius in SMD is set to 2.68 Å, from Mantina and colleagues (doi:10.1021/jp8111556), in place of PySCF's default of 2.49 Å.", "water": "With outer waters, a water molecule's chemical potential is the step from (H₂O)₁₂ to (H₂O)₁₃, by the means of about 16 searches of each. Without them, it's that of one molecule in the continuum, at 55.34 mol/L.", "protons": "With outer waters, the proton's chemical potential is calculated, as the step from (H₂O)₁₂ to H⁺(H₂O)₁₂. Without them it isn't calculated: its hydration free energy is −1112.5 kJ/mol, which Tissandier and colleagues derived from measurements (as given by Kelly, Cramer and Truhlar, J. Phys. Chem. B 111, 408).", "properties": "Charges, spins and Wiberg's bond orders are of ωB97M-V's orbitals in SMD, in intrinsic atomic orbitals that are built on the free atoms' Hartree–Fock orbitals. The frontier levels are that calculation's too, where the lowest empty one is often a diffuse state, and the dipole is about the centre of mass.", "tests": "Of 464 species that were searched again with twice the starts, 13 came out over 14 kJ/mol lower with outer waters, which is 2.5 powers of ten in a constant, and 13 as much higher. The largest fall was 25 kJ/mol. Of 925 searches of outer waters on ions that had several, 1 ended over 25 kJ/mol above their middle one, or the lower of two. Such a stray is left out, but wouldn't be noticed in a complex with a ligand, which nearly always has only one. In 189 reactions with no outer waters, ωB97M-V/def2-QZVPPD was 2.9 kJ/mol from the main method on average (4.2% of their free energies' mean size). In 189 reactions with no outer waters, ωB97M-V by Psi4 was 0.9 kJ/mol from the main method on average (1.3% of their free energies' mean size).", "runs": "The runs below include those on rival forms, whose warnings needn't apply to the forms that are used."}, "free_energy's_parts_kJ_per_mol": {"ωB97M-V energy in a vacuum": 1239.7, "ωB97M-V SMD solvation": -23.8, "the protons' cited hydration": -1112.5, "B3LYP-D4 nuclear motion, with spin and symmetry": -90.6, "total with no outer waters": 12.8, "ωB97M-V change to the model with outer waters": 17.4, "total with 12 outer waters": 30.2}, "second_search": {"about": "The species were searched again, with twice the starts and other random numbers, and their outer waters once more. The record's other values are the first search's.", "equation": "[Ba(H₂PO₄)(H₂O)₈]⁺ ⇌ [Ba(HPO₄)(H₂O)₈] + H⁺", "ωB97M-V's pKa": {"with 12 outer waters": 6.6, "with no outer waters": 5.5}}, "species": [{"species": "[Ba(H₂PO₄)(H₂O)₈]⁺", "spin": "singlet", "coordination_number": 9, "shape": "capped square antiprismatic", "bonds_to_the_centre": [{"donor": "phosphoryl O of H₂PO₄", "B3LYP-D4_lengths_Å": [2.745], "ωB97M-V_bond_orders": [0.05]}, {"donor": "H₂O", "B3LYP-D4_lengths_Å": [2.807, 2.817, 2.826, 2.831, 2.891, 2.899, 2.954, 2.961], "ωB97M-V_bond_orders": [0.04, 0.04, 0.04, 0.04, 0.03, 0.03, "under 0.03", "under 0.03"]}], "ωB97M-V_charges_e": {"Ba": 1.82, "H₂PO₄": -0.85, "H₂O, on average": 0.0}, "the_ligands'_movable_protons_are_on": {"phosphoryl O": 2}, "most_positive_proton": {"on": "O", "ωB97M-V_charge_e": 0.433, "B3LYP-D4_bond_length_Å": 0.973}, "ωB97M-V_levels_eV": {"highest filled": -10.62, "lowest empty": 0.272}, "ωB97M-V_dipole_D": 20.82, "ωB97M-V_SMD_solvation_energy_kJ_per_mol": -387.4, "B3LYP-D4_zero_point_energy_kJ_per_mol": 594.4, "symmetry_number": 4, "searched": {"relaxations by the learned potential": 220, "constitutions ranked by DFT": 31, "forms that DFT began to relax": 9}, "other_forms": [{"form": "[Ba(H₂PO₄)(H₂O)₆]⁺", "spin": "singlet", "shape": "square antiprismatic", "donors": {"phosphoryl OH of H₂PO₄": 1, "phosphoryl O of H₂PO₄": 1, "H₂O": 6}, "the_ligands'_movable_protons_are_on": {"phosphoryl O": 1, "phosphoryl O, bound to the centre": 1}}, {"form": "[Ba(H₂PO₄)(H₂O)₇]⁺", "spin": "singlet", "shape": "dodecahedral", "donors": {"phosphoryl OH of H₂PO₄": 1, "H₂O": 7}, "the_ligands'_movable_protons_are_on": {"phosphoryl O, bound to the centre": 1, "phosphoryl O": 1}}], "B3LYP-D4_harmonic_wavenumbers_cm⁻¹": "28 30 32 36 40 46 50 54 57 62 68 70 82 90 91 112 114 120 123 125 145 148 154 156 160 172 178 182 187 192 194 201 203 206 214 220 245 251 256 294 302 306 314 331 333 367 368 378 417 449 465 489 492 505 516 543 599 747 800 841 1009 1029 1086 1211 1544 1563 1574 1575 1576 1581 1593 1595 3369 3610 3664 3671 3684 3752 3756 3766 3769 3772 3820 3824 3828 3828 3832 3844 3849 3853", "B3LYP-D4_atoms_Å": "Ba 0.000 0.000 0.000; O 0.404 -1.160 2.454; P 1.626 -1.175 3.318; O 1.433 -2.143 4.587; O 2.943 -1.546 2.713; O 1.696 0.319 3.950; O 0.464 -0.715 -2.836; O -2.408 0.147 1.453; O 1.009 1.991 1.741; O 1.544 1.652 -1.802; O 2.680 -0.893 0.069; O -2.152 -0.080 -2.022; O -1.521 2.356 -0.735; O -0.529 -2.741 -0.297; H 0.578 -2.039 5.040; H 2.503 0.497 4.463; H 0.782 -1.552 -3.205; H -0.493 -0.688 -3.020; H -3.292 0.195 1.057; H -2.530 -0.349 2.277; H 1.252 1.616 2.611; H 0.534 2.813 1.937; H 1.367 1.065 -2.561; H 1.288 2.538 -2.098; H 3.394 -0.308 -0.226; H 2.913 -1.148 0.996; H -2.995 -0.554 -1.960; H -2.360 0.857 -1.850; H -1.107 3.094 -1.209; H -2.142 2.773 -0.117; H -0.957 -3.173 -1.052; H -0.633 -3.360 0.441", "forms_compared_with_outer_waters": {"about": "Each is from its own search, and as DFT left it. Their free energies are by ωB97M-V and the learned potential's vibrations, and are unsure by about 10 kJ/mol. ", "forms": [{"form": "[Ba(H₂PO₄)(H₂O)₇]⁺", "spin": "singlet", "shape": "dodecahedral", "donors": {"phosphoryl O of H₂PO₄": 1, "H₂O": 7}, "the_ligands'_movable_protons_are_on": {"phosphoryl O": 2}, "free_energy_kJ_per_mol": 0}, {"form": "[Ba(H₂PO₄)(H₂O)₆]⁺", "spin": "singlet", "shape": "square antiprismatic", "donors": {"phosphoryl OH of H₂PO₄": 1, "phosphoryl O of H₂PO₄": 1, "H₂O": 6}, "the_ligands'_movable_protons_are_on": {"phosphoryl O": 1, "phosphoryl O, bound to the centre": 1}, "free_energy_kJ_per_mol": 5}]}, "its_clusters_with_outer_waters": [{"its_form_in_this_cluster": {"form": "[Ba(H₂PO₄)(H₂O)₇]⁺", "spin": "singlet", "shape": "dodecahedral", "donors": {"phosphoryl O of H₂PO₄": 1, "H₂O": 7}, "the_ligands'_movable_protons_are_on": {"phosphoryl O": 2}}, "hydrogen_bonds_given_to_the_outer_waters": 12, "hydrogen_bonds_taken_from_them": 7, "ωB97M-V_charge_on_them_e": 0.33, "B3LYP-D4_bonds_to_the_centre_Å": {"phosphoryl O of H₂PO₄": [2.706], "H₂O": [2.794, 2.809, 2.874, 2.895, 2.898, 2.924, 2.925]}, "ωB97M-V_chemical_potential_less_that_with_no_outer_waters_kJ_per_mol": 0.0}], "the_first_cluster's_B3LYP-D4_atoms_Å": "Ba 0.000 0.000 0.000; O 0.466 -1.180 2.390; P 1.717 -1.270 3.217; O 1.475 -2.174 4.503; O 2.970 -1.758 2.537; O 1.993 0.216 3.802; O -0.721 -0.541 -2.781; O -2.360 0.504 1.598; O 1.255 1.868 1.656; O 1.564 1.611 -1.875; O 2.464 -1.340 -0.147; O -2.884 1.121 -2.500; O -1.298 2.475 -0.767; O -1.914 -2.137 -0.169; H 0.626 -1.944 4.999; H 2.962 0.447 3.764; H -0.114 -0.261 -3.483; H -1.528 0.019 -2.894; H -3.091 0.237 0.997; H -2.446 -0.076 2.392; H 1.371 1.478 2.546; H 0.856 2.768 1.771; H 1.298 1.486 -2.799; H 1.418 2.571 -1.693; H 3.164 -0.773 -0.535; H 2.755 -1.532 0.777; H -3.357 1.613 -3.188; H -2.375 1.789 -1.976; H -0.597 3.128 -0.955; H -1.797 2.851 -0.006; H -1.755 -2.666 -0.987; H -2.768 -1.671 -0.318; O -4.013 -0.356 -0.471; H -4.973 -0.478 -0.515; H -3.762 0.189 -1.256; O 1.030 4.208 -1.082; H 0.870 4.875 -1.768; H 1.930 4.422 -0.709; O -1.216 -3.238 -2.588; H -1.936 -3.531 -3.166; H -1.048 -2.297 -2.835; O 3.914 2.177 1.060; H 4.076 1.646 0.246; H 2.948 2.056 1.242; O 3.436 4.681 0.033; H 4.131 4.919 -0.599; H 3.709 3.804 0.402; O 4.037 0.677 -1.256; H 3.211 1.073 -1.631; H 4.708 0.721 -1.953; O -2.077 -3.419 2.225; H -2.795 -4.069 2.182; H -2.029 -3.023 1.318; O 4.607 0.483 3.163; H 4.373 -0.396 2.800; H 4.469 1.103 2.407; O 0.098 4.331 1.680; H 0.278 4.466 0.729; H -0.840 4.041 1.719; O -0.748 -1.545 5.758; H -0.640 -0.692 6.207; H -1.432 -1.386 5.058; O -2.443 3.193 1.640; H -2.499 2.212 1.786; H -3.337 3.544 1.764; O -2.570 -1.242 3.736; H -2.447 -2.086 3.220; H -3.480 -1.273 4.069"}, {"species": "[Ba(HPO₄)(H₂O)₇]", "spin": "singlet", "coordination_number": 8, "shape": "distorted dodecahedral", "bonds_to_the_centre": [{"donor": "phosphoryl O of HPO₄", "B3LYP-D4_lengths_Å": [2.685], "ωB97M-V_bond_orders": [0.06]}, {"donor": "H₂O", "B3LYP-D4_lengths_Å": [2.805, 2.81, 2.814, 2.82, 2.842, 2.878, 2.912], "ωB97M-V_bond_orders": [0.04, 0.04, 0.04, 0.04, 0.04, 0.04, 0.03]}], "ωB97M-V_charges_e": {"Ba": 1.83, "HPO₄": -1.75, "H₂O, on average": -0.01}, "the_ligands'_movable_protons_are_on": {"phosphoryl O": 1}, "most_positive_proton": {"on": "O", "ωB97M-V_charge_e": 0.423, "B3LYP-D4_bond_length_Å": 0.97}, "ωB97M-V_levels_eV": {"highest filled": -9.421, "lowest empty": 0.308}, "ωB97M-V_dipole_D": 31.59, "ωB97M-V_SMD_solvation_energy_kJ_per_mol": -380.4, "B3LYP-D4_zero_point_energy_kJ_per_mol": 496.0, "symmetry_number": 1, "searched": {"relaxations by the learned potential": 220, "constitutions ranked by DFT": 32, "forms that DFT began to relax": 9}, "B3LYP-D4_harmonic_wavenumbers_cm⁻¹": "76i 15i 18 28 33 35 39 40 42 49 52 58 62 72 83 93 101 102 113 116 119 131 141 167 172 182 188 191 191 204 211 215 226 237 244 263 270 275 305 312 365 376 399 477 495 504 526 548 621 755 869 902 960 1008 1054 1084 1569 1572 1575 1576 1582 1598 1601 3031 3112 3576 3768 3769 3769 3770 3775 3822 3824 3827 3848 3848 3848 3850", "B3LYP-D4_atoms_Å": "Ba 0.000 0.000 0.000; O -1.088 -0.480 -2.407; P -1.504 0.566 -3.440; O -2.005 -0.235 -4.785; O -0.329 1.393 -3.950; O -2.686 1.406 -2.956; O -2.569 -0.350 1.249; O -2.234 1.827 -0.387; O 0.569 -1.064 2.574; O 1.300 1.676 -1.859; O 2.757 -0.514 0.178; O 0.500 2.263 1.596; O -0.053 -2.793 -0.250; H -2.796 -0.773 -4.620; H -2.763 -0.280 2.196; H -2.829 0.511 0.861; H -2.192 2.776 -0.198; H -2.474 1.743 -1.360; H 1.381 -0.875 3.069; H -0.110 -1.198 3.254; H 0.739 1.646 -2.689; H 1.460 2.615 -1.686; H 3.153 -1.286 0.611; H 3.391 -0.261 -0.511; H 0.677 2.246 2.549; H 0.132 3.143 1.426; H -0.173 -3.257 -1.093; H 0.368 -3.440 0.337", "its_clusters_with_outer_waters": [{"hydrogen_bonds_given_to_the_outer_waters": 11, "hydrogen_bonds_taken_from_them": 10, "ωB97M-V_charge_on_them_e": -0.05, "B3LYP-D4_bonds_to_the_centre_Å": {"phosphoryl O of HPO₄": [2.696], "H₂O": [2.827, 2.835, 2.839, 2.888, 2.903, 2.918, 2.928]}, "ωB97M-V_chemical_potential_less_that_with_no_outer_waters_kJ_per_mol": 1.3}], "the_first_cluster's_B3LYP-D4_atoms_Å": "Ba 0.000 0.000 0.000; O -0.854 -0.776 -2.437; P -1.198 0.112 -3.636; O -1.581 -0.861 -4.881; O 0.004 0.918 -4.105; O -2.451 0.957 -3.356; O -2.481 0.346 1.516; O -2.185 1.749 -0.773; O 0.282 -0.773 2.799; O 1.366 1.607 -1.899; O 2.741 -0.607 0.392; O 0.803 2.319 1.523; O -0.123 -2.815 0.235; H -2.542 -1.069 -4.886; H -2.210 0.881 2.294; H -2.717 0.979 0.803; H -2.061 2.724 -0.819; H -2.389 1.471 -1.703; H 1.181 -0.947 3.117; H -0.214 -1.619 2.918; H 0.895 1.464 -2.765; H 1.266 2.551 -1.648; H 2.833 -1.590 0.449; H 3.268 -0.313 -0.391; H 1.676 2.040 1.901; H 0.190 2.338 2.288; H -0.658 -3.172 -0.515; H -0.578 -3.063 1.072; O -1.685 4.449 -1.121; H -0.716 4.434 -0.918; H -2.072 5.126 -0.547; O -4.381 -0.622 -4.428; H -4.744 -1.214 -3.752; H -3.853 0.048 -3.925; O 3.118 1.184 2.417; H 3.110 0.478 1.724; H 3.953 1.658 2.291; O -1.265 -3.037 2.723; H -2.207 -2.744 2.606; H -1.281 -3.800 3.320; O -2.600 3.675 -3.682; H -2.305 4.011 -2.810; H -2.566 2.690 -3.588; O -3.688 -2.007 2.131; H -4.319 -1.871 2.853; H -3.351 -1.105 1.903; O -0.241 3.410 -5.196; H -0.111 2.489 -4.860; H -1.066 3.677 -4.735; O 0.938 4.030 -0.585; H 1.590 4.739 -0.478; H 0.931 3.528 0.270; O 2.562 -3.342 0.436; H 1.578 -3.277 0.369; H 2.731 -3.789 1.279; O -1.460 -3.345 -2.096; H -2.421 -3.441 -2.017; H -1.310 -2.383 -2.314; O -1.000 1.534 3.550; H -1.156 1.736 4.484; H -0.509 0.678 3.527; O 3.835 0.476 -1.867; H 2.993 0.991 -1.954; H 4.528 1.138 -1.724"}], "run_times": ["a search by a learned potential (OrbMol-v2, with a cheap continuum), with single points and forces by B3LYP-D4 in C-PCM water in PySCF, 4 runs (31 to 35 atoms): 906 to 1,683 s each on 16 vCPUs (AMD EPYC, Intel Xeon).", "relaxation of the likeliest forms by B3LYP-D4 in C-PCM water, in PySCF, 6 runs (31 to 35 atoms): 401 to 3,353 s each on 16 vCPUs (AMD EPYC, Intel Xeon).", "a search by a learned potential (OrbMol-v2, with a cheap continuum), with single points by B3LYP-D4 in C-PCM water in PySCF (3 atoms): 18 s on 8 vCPUs (AMD EPYC).", "relaxation of the likeliest forms by B3LYP-D4 in C-PCM water, in PySCF (3 atoms): 17 s on 4 vCPUs (AMD EPYC).", "vibrations by B3LYP-D4 in C-PCM water, in PySCF (3 atoms): 5 s on 4 vCPUs (AMD EPYC).", "def2-TZVPD single points in PySCF, in four functionals in SMD water, and in ωB97M-V also in C-PCM and a vacuum, 6 runs (3 to 26 atoms): 11 to 1,254 s each on 4 vCPUs (AMD EPYC).", "def2-TZVPD single points in PySCF, in four functionals in SMD water, and in ωB97M-V also in C-PCM and a vacuum, 14 runs (28 to 32 atoms): 581 to 1,612 s each on 8 vCPUs (AMD EPYC, Intel Xeon).", "vibrations by B3LYP-D4 in C-PCM water, in PySCF, 7 runs (25 to 29 atoms): 648 to 2,469 s each on 16 vCPUs (AMD EPYC, Intel Xeon).", "vibrations by B3LYP-D4 in C-PCM water, in PySCF, 6 runs (31 to 32 atoms): 882 to 1,839 s each on 32 vCPUs (AMD EPYC, Intel Xeon).", "a search of outer waters by a learned potential (OrbMol-v2, with a cheap continuum), 8 runs (62 to 68 atoms): 853 to 1,899 s each on 32 vCPUs (AMD EPYC, Intel Xeon).", "relaxation with outer waters by B3LYP-D4 in C-PCM water, in PySCF, 8 runs (62 to 68 atoms): 987 to 3,624 s each on 32 vCPUs (AMD EPYC, Intel Xeon).", "def2-TZVPD single points in PySCF, in three functionals in SMD water, 8 runs (62 to 68 atoms): 1,035 to 2,017 s each on 32 vCPUs (AMD EPYC, Intel Xeon).", "vibrations with outer waters by B3LYP-D4 in C-PCM water, in PySCF, 18 runs (64 to 68 atoms): 2,669 to 9,279 s each on 32 vCPUs (AMD EPYC, Intel Xeon).", "a search for forms with more bound waters by a learned potential (OrbMol-v2, with a cheap continuum), with single points by B3LYP-D4 in C-PCM water in PySCF (31 atoms): 116 s on 8 vCPUs (AMD EPYC).", "relaxation of the likeliest forms by B3LYP-D4 in C-PCM water, in PySCF (25 atoms): 625 s on 8 vCPUs (AMD EPYC)."]}